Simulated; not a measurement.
{"formula": "CaGe(PO4)2", "space_group": "C2/c", "property": "Seebeck coefficient against doping and temperature", "of": {"carriers": "electrons"}, "method": {"name": "Boltzmann equation at a constant relaxation time, on r²SCAN's bands with spin–orbit coupling", "program": "The DFT code and BoltzTraP2 26.3.1"}, "notes": ["BoltzTraP2 interpolated the bands from 182 k-points that symmetry leaves distinct, and misses further points near the edges by about 2 meV.", "Each mass is that of one parabolic band with as many electrons and the same conductivity or Seebeck coefficient.", "The values without an axis are for grains of all orientations side by side. In so low a symmetry the axes are the conductivity's principal ones, which are found anew at each doping and temperature.", "While one sign of carrier conducts, the coefficient depends on how the relaxation time changes with energy, and not on its length. The second set of values has scattering in proportion to the density of states, which in doped crystals missed measurements by more, nearly always falling short, and sometimes had the wrong sign.", "Doping only moves the Fermi level in the static crystal's bands, which is crude at 10²¹ per cm³. Phonon drag and polarons are left out, and whether the crystal can be so doped or so heated isn't calculated.", "The remaining notes are on the crystal's structure and ground state.", "The gap in r²SCAN is typically 20 to 30% too narrow, by our tests."], "caution": "Some of these results are doubtful; see the notes after them.", "values": {"net_doping_per_cm3": [1e+18, 1e+19, 1e+20, 1e+21], "seebeck_coefficient_microvolt_per_K": {"300 K": [-451, -257, -98, -55], "600 K": [-558, -362, -186, -96], "900 K": [-643, -446, -261, -128]}, "seebeck_coefficient_with_scattering_by_density_of_states_microvolt_per_K": {"300 K": [-395, -205, -54, 24], "600 K": [-484, -287, -105, 8], "900 K": [-546, -348, -158, -28]}, "seebeck_coefficient_by_axis_microvolt_per_K": {"best conducting": {"300 K": [-454, -261, -104, -72], "600 K": [-577, -382, -209, -123], "900 K": [-676, -479, -295, -156]}, "second": {"300 K": [-448, -254, -92, -18], "600 K": [-539, -342, -160, -34], "900 K": [-600, -402, -213, -53]}, "third": {"300 K": [-446, -253, -91, -17], "600 K": [-539, -342, -159, -27], "900 K": [-596, -399, -207, -46]}}, "conductivity_over_relaxation_time_1e18_per_ohm_m_s": {"300 K": [0.039, 0.38, 3.5, 20], "600 K": [0.033, 0.33, 3.0, 19], "900 K": [0.026, 0.26, 2.5, 17]}, "conductivity_over_relaxation_time_by_axis_1e18_per_ohm_m_s": {"best conducting": {"300 K": [0.055, 0.54, 5.2, 41], "600 K": [0.051, 0.51, 4.9, 40], "900 K": [0.045, 0.45, 4.4, 38]}, "second": {"300 K": [0.032, 0.32, 2.8, 12], "600 K": [0.026, 0.25, 2.2, 9.3], "900 K": [0.018, 0.17, 1.6, 7.5]}, "third": {"300 K": [0.029, 0.29, 2.6, 8.0], "600 K": [0.023, 0.23, 2.0, 7.2], "900 K": [0.016, 0.16, 1.4, 6.1]}}, "fermi_level_above_the_conduction_band_bottom_eV": {"300 K": [-0.07, -0.01, 0.1, 0.3], "600 K": [-0.2, -0.08, 0.06, 0.27], "900 K": [-0.37, -0.19, 0.0, 0.24]}, "conductivity_mass_in_electron_masses": {"300 K": [0.73, 0.73, 0.8, 1.4], "600 K": [0.85, 0.85, 0.93, 1.5], "900 K": [1.1, 1.1, 1.1, 1.6]}, "seebeck_mass_in_electron_masses": {"300 K": [0.72, 0.72, 0.75, 1.8], "600 K": [0.83, 0.83, 0.91, 1.7], "900 K": [1.1, 1.1, 1.1, 1.6]}, "highest_power_factor_over_relaxation_time_1e10_W_per_m_K2_s": {"300 K": 6.0, "600 K": 17, "900 K": 28}, "doping_at_that_power_factor_per_cm3": {"300 K": 1e+21, "600 K": 1e+21, "900 K": 1e+21}, "seebeck_coefficient_at_that_power_factor_microvolt_per_K": {"300 K": -55, "600 K": -96, "900 K": -128}, "with_a_coefficient_of_at_least_100_microvolt_per_K": {"highest_power_factor_over_relaxation_time_1e10_W_per_m_K2_s": {"300 K": 3.5, "600 K": 17}, "doping_at_that_power_factor_per_cm3": {"300 K": 6e+19, "600 K": 9e+20}, "seebeck_coefficient_at_that_power_factor_microvolt_per_K": {"300 K": -130, "600 K": -100}}, "gap_of_these_bands_eV": 5.24}, "structure": {"cell": {"a": 15.698, "b": 5.082, "c": 7.781, "beta": 116.88}, "sites": [["Ca", "4e", 0, 0.6701, 0.25], ["Ge", "4c", 0.25, 0.25, 0], ["P", "8f", 0.1423, 0.2364, 0.256], ["O", "8f", 0.0444, 0.2777, 0.0925], ["O", "8f", 0.1432, 0.0296, 0.8577], ["O", "8f", 0.1611, 0.4659, 0.4027], ["O", "8f", 0.2258, 0.2289, 0.2067]], "relaxed_in": "r²SCAN", "starting_structure": "a measured one from the Crystallography Open Database"}, "ground_state": {"method": "r²SCAN", "program": "dft", "energy_above_hull_meV_per_atom": 0, "magnetic_order": "none"}, "notes_on_the_results": {"notes": ["The bands have a gap of 5.24 eV, against a gap of 5.23 eV without spin–orbit coupling.", "Within 0.3 eV of their bottom, the conduction bands have minima at Γ (one valley), at the zone-boundary point k = (1, 0, 0) (one valley, 0.21 eV higher) and at a point near k = (0.55, 0, 0) (2 valleys, 0.28 eV higher). Here k is in the reciprocal axes of the conventional cell. Valleys with a barrier of under 15 meV between them count as one.", "The highest power factor is sought among the dopings of 10¹⁷ to 10²¹ per cm³ that give the coefficient the carriers' own sign, and leave the Fermi level within 0.5 eV of the gap. At 300, 600 and 900 K it is still rising at one of those limits. At 300 and 600 K its coefficient is under 100 μV/K in size, so the carriers' own conduction of heat would leave a poor thermoelectric."], "on_the_method": {"known_error": "In our only tests with gaps over 1 eV in r²SCAN, on three oxides and TiCoSb, whose gaps reach 2.2 eV, it fell short of all 14 measured coefficients, typically by a third."}}, "run_times": {"this_property": ["r²SCAN+SOC single point with band energies, 3 runs (24 atoms, 36 k-points): from 28 s (bands at 47 k-points) to 93 s (bands at 135 k-points) on 16 vCPUs (AMD EPYC), summing to 2.5 min.", "BoltzTraP2, band interpolation and Boltzmann transport (24 atoms, 14 bands, 182 irreducible k-points): 7 s on 4 vCPUs (AMD EPYC).", "BoltzTraP2, band interpolation and search for valleys (24 atoms, 14 bands, 182 irreducible k-points): 4 s on 4 vCPUs (AMD EPYC).", "Together these used 41 vCPU-minutes."]}}